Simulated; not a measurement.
{"formula": "SrAu2Te2", "space_group": "P-3m1", "property": "phonon spectrum", "method": {"name": "harmonic phonons by finite displacements in r²SCAN+rVV10", "program": "The DFT code for the forces and phonopy 4.13 for the interpolation, with our own scripts for the force constants and sums", "known_error": "In our tests on crystals that r²SCAN makes metals without moments, the entropy at 298 K was typically 2% from the measured one and at worst 13% too low (13 crystals), the highest optical frequency at Γ, without any longitudinal shift, typically 4% and at worst 14% (14), and the zone's boundary wasn't tested."}, "notes": ["The force constants are from frozen waves at 4 distinct wavevectors, on a superlattice that is at least 9 Å across. The softest waves were calculated again with more k-points.", "The electrons are smeared by 0.15 eV, which weakens any anomaly that comes from the Fermi surface.", "The sums over the modes are given whether or not the crystal survives to each temperature, and leave out anharmonicity, thermal expansion and the electrons' part.", "The k-points can move a metal's low modes far: in our tests a denser mesh raised one by half in one metal, and made a large imaginary one real in another.", "An instability that the Fermi surface causes between the calculated wavevectors could be missed, as could a weak one to a uniform strain.", "The Debye temperature is that of a Debye spectrum with the same mean frequency, and can lie far from the usual one, which rests on the sound waves.", "The dispersion's lines are in the reciprocal axes of the conventional cell, and run from Γ up to the wave that doubles the primitive cell. A point with * is interpolated, which is least sure for the lowest branches, and can make a real mode imaginary. On a superlattice under 10 Å across, a low mode with * can be off by half or more, as one was in our test of HfVGe.", "The values leave out spin–orbit coupling."], "caution": "Some of these results are doubtful; see the notes after them.", "values": {"has_imaginary_modes": false, "highest_frequency_cm-1": 170, "optical_frequencies_at_gamma_cm-1": [23, 37, 37, 42, 76, 94, 94, 129, 129, 131, 131, 138], "frequencies_at_zone_boundary_cm-1": {"A": [14, 14, 24, 35, 35, 37, 54, 63, 94, 94, 129, 129, 133, 133, 147], "L": [33, 33, 36, 44, 45, 54, 80, 88, 94, 103, 121, 154, 157, 158, 160], "M": [34, 35, 37, 42, 47, 54, 79, 89, 94, 102, 124, 155, 156, 159, 160]}, "dispersion_cm-1": {"(ζ, 0, 0)": {"ζ = 0": [0, 0, 0, 23, 37, 37, 42, 76, 94, 94, 129, 129, 131, 131, 138], "ζ = 1/8*": [14, 17, 22, 35, 37, 43, 49, 74, 93, 96, 131, 133, 135, 137, 138], "ζ = 1/4*": [28, 28, 29, 36, 42, 57, 66, 74, 92, 104, 123, 142, 143, 147, 147], "ζ = 3/8*": [33, 35, 35, 39, 44, 56, 77, 82, 93, 109, 118, 151, 152, 155, 156], "ζ = 1/2": [34, 35, 37, 42, 47, 54, 79, 89, 94, 102, 124, 155, 156, 159, 160]}, "(ζ, ζ, 0)": {"ζ = 0": [0, 0, 0, 23, 37, 37, 42, 76, 94, 94, 129, 129, 131, 131, 138], "ζ = 1/6*": [28, 32, 37, 38, 42, 58, 69, 75, 94, 107, 120, 142, 146, 151, 153], "ζ = 1/4*": [37, 41, 42, 43, 45, 54, 80, 82, 100, 109, 117, 148, 151, 163, 163], "ζ = 1/3*": [41, 41, 44, 46, 50, 50, 85, 85, 98, 114, 114, 150, 150, 167, 167], "ζ = 1/2": [34, 35, 37, 42, 47, 54, 79, 89, 94, 102, 124, 155, 156, 159, 160]}, "(0, 0, ζ)": {"ζ = 0": [0, 0, 0, 23, 37, 37, 42, 76, 94, 94, 129, 129, 131, 131, 138], "ζ = 1/8*": [5, 5, 10, 27, 37, 37, 41, 75, 94, 94, 129, 129, 131, 131, 139], "ζ = 1/4*": [9, 9, 17, 36, 36, 37, 40, 72, 94, 94, 129, 129, 132, 132, 143], "ζ = 3/8*": [13, 13, 22, 35, 35, 38, 48, 67, 94, 94, 129, 129, 132, 132, 146], "ζ = 1/2": [14, 14, 24, 35, 35, 37, 54, 63, 94, 94, 129, 129, 133, 133, 147]}}, "density_of_states": {"bin_width_cm-1": 10, "percent_of_modes": [0, 1, 3, 17, 13, 7, 1, 6, 5, 7, 5, 5, 2, 4, 8, 11, 4]}, "mean_frequency_cm-1": 88, "mean_frequency_by_element_cm-1": {"Sr": 104, "Au": 63, "Te": 104}, "debye_temperature_of_the_mean_frequency_K": 168, "widest_gap_cm-1": 0, "zero_point_energy_meV_per_atom": 16.3, "vibrational_free_energy_meV_per_atom": {"50 K": 14, "100 K": 4, "200 K": -31, "298 K": -78, "600 K": -267, "1000 K": -578}, "vibrational_entropy_J_per_K_mol_atoms": {"50 K": 12.3, "100 K": 25.2, "200 K": 41.1, "298 K": 50.8, "600 K": 68.1, "1000 K": 80.8}, "isochoric_heat_capacity_J_per_K_mol_atoms": {"50 K": 15.3, "100 K": 21.4, "200 K": 23.9, "298 K": 24.5, "600 K": 24.8, "1000 K": 24.9}, "isochoric_specific_heat_at_298_K_J_per_g_K": 0.166, "mean_on_site_force_constant_N_per_m": {"Sr": 58, "Au": 63, "Te": 102}, "rms_displacement_along_one_axis_at_298_K_Å": {"Sr": 0.114, "Au": 0.144, "Te": 0.128}, "rms_displacement_along_one_axis_at_0_K_Å": {"Sr": 0.046, "Au": 0.043, "Te": 0.043}, "rms_displacement_by_axis_at_298_K_Å": {"Sr": {"c": 0.114, "perpendicular to c": 0.114}, "Au": {"c": 0.171, "perpendicular to c": 0.129}, "Te": {"c": 0.16, "perpendicular to c": 0.108}}}, "structure": {"cell": {"a": 4.667, "c": 7.799}, "sites": [["Sr", "1a", 0, 0, 0], ["Au", "2d", "1/3", "2/3", 0.2569], ["Te", "2d", "1/3", "2/3", 0.7161]], "relaxed_in": "r²SCAN+rVV10", "starting_structure": "a calculated one from the Alexandria database"}, "ground_state": {"method": "r²SCAN+rVV10", "program": "dft", "energy_above_hull_meV_per_atom": 121, "magnetic_order": "none"}, "notes_on_the_results": {"notes": ["The zone's boundary is listed only where a wave doubles the cell. The softest mode there has 55% of its kinetic energy on Au, 33% on Te and 12% on Sr, and moves the atoms mostly perpendicular to c.", "The spectrum has no gap wider than 6 cm⁻¹.", "The displacements are rough, since they rest on long waves that slide layers, chains or molecules past one another.", "It's calculated as a metal, without LO–TO splitting, so if the real crystal has a gap, the top of each band of modes may be too low."]}, "run_times": {"this_property": ["r²SCAN+rVV10 single point, 28 runs: from 14 s (5 atoms, 2,560 k-points) to 2.0 min (10 atoms, 1,280 k-points) on 16 vCPUs (AMD EPYC), summing to 22 min.", "phonopy, phonon spectrum and thermal properties from given force constants (5 atoms): 3 s on 4 vCPUs (Intel Xeon).", "phonopy, phonon density of states from given force constants (5 atoms): 3 s on 4 vCPUs (Intel Xeon).", "phonopy, phonon dispersion from given force constants (5 atoms): 2 s on 4 vCPUs (Intel Xeon).", "Together these used 5.9 vCPU-hours."]}}